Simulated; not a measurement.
{"formula": "Sr5CaAl2O8F2", "space_group": "Fmm2", "property": "lattice thermal conductivity", "of": {"temperature_K": 300}, "method": {"name": "harmonic phonons by finite displacements in r²SCAN", "program": "Our DFT code for the forces and phonopy 4.13 for the interpolation, with our own scripts for the force constants and sums", "known_error": "In our tests of r²SCAN, 11 of 136 crystals with a measured structure had an imaginary mode, and in 7 crystals whose lowest mode was at 20i to 73i cm⁻¹, VASP's lay within 9 cm⁻¹ of it."}, "notes": ["Wavevectors q are in the reciprocal axes of the conventional cell.", "The remaining notes are on the crystal's structure and ground state.", "The gap in r²SCAN is typically 20 to 30% too narrow, by our tests."], "structure": {"cell": {"a": 9.514, "b": 11.077, "c": 9.41}, "sites": [["Sr", "4a", 0, 0, 0], ["Sr", "8b", 0.25, 0.25, 0.0903], ["Sr", "8d", 0.1678, 0, 0.3359], ["Ca", "4a", 0, 0, 0.6623], ["Al", "8c", 0, 0.2497, 0.3366], ["O", "8c", 0, 0.1471, 0.4831], ["O", "8c", 0, 0.1466, 0.1934], ["O", "16e", 0.1418, 0.1473, 0.8327], ["F", "8d", 0.2441, 0, 0.5872]], "relaxed_in": "r²SCAN", "starting_structure": "a calculated one from the Materials Project"}, "values": {"conductivity_W_per_m_K": null}, "ground_state": {"method": "r²SCAN", "program": "our DFT code", "energy_above_hull_meV_per_atom": 9, "magnetic_order": "none"}, "notes_on_the_results": {"notes": ["No conductivity was calculated, since the Boltzmann equation needs every phonon to be real.", "There are imaginary modes at 1 of the 5 wavevectors that were calculated. The lowest calculated mode is 17i cm⁻¹ at the zone-boundary point q = (0, 1, 0). It has 58% of its kinetic energy on O, 30% on F and 11% on Sr. So the crystal would probably distort at 0 K, unless zero-point motion prevents it. Heat can make such a structure stable, which harmonic phonons can't show."]}, "run_times": {"this_property": ["Our DFT code, r²SCAN single point, 33 runs (18 atoms, 4×4×4 k-mesh): 27 to 36 s each on 4 vCPUs (AMD EPYC), summing to 18 min.", "Our DFT code, r²SCAN single point, 104 runs (36 atoms, 32 k-points): 10 to 28 s each on 16 vCPUs (AMD EPYC), summing to 32 min.", "Our DFT code, r²SCAN DFPT permittivity and Born charges with their ground state (18 atoms, 36 k-points, further k-points of its own for the field's response): 16 s on 16 vCPUs (AMD EPYC).", "phonopy, phonon spectrum and thermal properties from given force constants (18 atoms): 5 s on 4 vCPUs (AMD EPYC).", "phonopy, phonon density of states from given force constants (18 atoms): 3 s on 4 vCPUs (AMD EPYC).", "Together these used 9.9 vCPU-hours."]}}